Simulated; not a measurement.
{"formula": "GaNb4Te8", "space_group": "R3m", "property": "relaxed structure and formation energy", "method": {"name": "r²SCAN+rVV10", "program": "dft", "known_error": "On compounds with a large volume per atom in our tests, it missed measured formation enthalpies by 0.06 eV per atom and volumes by 1.7% on average. Its competing phases and elements may have used any of our builds. Put on one zero, their energies agreed within 0.13 meV per atom in nine of ten, but about one magnetic run in fifty ended in another state."}, "notes": ["A learned potential took the relaxation's first steps, and DFT finished it. No distortion of lower symmetry was looked for, except any that an order of spins or orbitals brings, so the crystal may be unstable against one.", "The values with spin–orbit coupling rest on a further run, with no atom moved and the spins started along c. All the others leave it out.", "The hull is built from a list of measured and predicted phases of these elements, in the same method. Most of those were relaxed by a learned potential and then loosely by DFT, which in a few left the potential's cell as it was.", "In our tests the cohesive energies of 22 transition metals missed by 0.4 eV per atom on average, and a compound carries its elements' errors in proportion.", "A label such as Nb1 counts that element's sites, in the structure's order.", "The formation energy is relative to α-Ga, bcc Nb and trigonal Te.", "r²SCAN+rVV10 can choose the wrong magnetic order, or give one to a crystal that really has none."], "caution": "Some of these results are doubtful; see the notes after them.", "structure": {"cell": {"a": 7.859, "c": 19.689}, "sites": [["Ga", "3a", 0, 0, 0], ["Nb", "3a", 0, 0, 0.3895], ["Nb", "9b", 0.2044, 0.7956, 0.1975], ["Te", "3a", 0, 0, 0.1337], ["Te", "3a", 0, 0, 0.6357], ["Te", "9b", 0.1804, 0.8196, 0.4482], ["Te", "9b", 0.1795, 0.8205, 0.9491]], "relaxed_in": "r²SCAN+rVV10", "before_relaxation": {"source": "a calculated one, made by putting other elements into a structure from the Materials Project or the Crystallography Open Database and relaxing it with the learned potential PET-OMat", "space_group": "F-43m", "cell": {"a": 11.278}, "sites": [["Ga", "4a", 0, 0, 0], ["Nb", "16e", 0.3994, 0.3994, 0.3994], ["Te", "16e", 0.1376, 0.1376, 0.1376], ["Te", "16e", 0.6369, 0.6369, 0.6369]]}}, "values": {"formation_energy_eV_per_atom": -0.54, "energy_above_hull_meV_per_atom": 12, "cohesive_energy_eV_per_atom": 4.4, "band_gap_eV": 0.26, "gap_is_direct": false, "least_direct_gap_eV": 0.39, "density_g_per_cm3": 6.92, "volume_Å3_per_atom": 27.0, "magnetic_order": "ferromagnetic", "kind_of_order_is_decided_in_this_method": true, "net_moment_μB_per_formula_unit": 1.0, "formation_energy_with_spin_orbit_eV_per_atom": -0.533, "band_gap_with_spin_orbit_eV": 0.23, "dimensions_of_bonding": 3, "is_polar": true, "nearest_neighbours_Å": {"Ga–Te": 2.63, "Nb–Te": 2.71}, "neighbours": {"Ga": "4 Te (1 at 2.63 and 3 at 2.64 Å) [GaTe₄ tetrahedron]", "Nb1": "6 Te (3 at 2.71 and 3 at 2.97 Å) and 3 Nb at 3.29 Å [NbTe₆ octahedron, angles 75 to 103°]", "Nb2": "6 Te at 2.71 to 3.05 Å and 3 Nb (2 at 3.04 and 1 at 3.29 Å) [NbTe₆ octahedron, uneven bonds, angles 73 to 109°]", "Te1 and Te4": "1 Ga at 2.63 to 2.64 Å and 3 Nb at 2.97 to 3.05 Å", "Te2 and Te3": "3 Nb at 2.71 to 2.73 Å"}, "lowest_mixture_of_other_formulas": [{"formula": "GaNb2Te4", "space_group": "P2_1/c", "share_of_atoms": 0.538, "formation_energy_eV_per_atom": -0.556, "structure_is_by_analogy": true}, {"formula": "NbTe2", "space_group": "C2/m", "share_of_atoms": 0.462, "formation_energy_eV_per_atom": -0.547, "structure_is_from": "the Materials Project"}], "energy_above_that_mixture_meV_per_atom": 12}, "notes_on_the_results": {"notes": ["The crystal's relaxation began in space group F-43m with 13 atoms in the primitive cell, and didn't keep that symmetry.", "Through its 4 Te, Ga shares corners with 12 Nb. Through its 6 Te, each Nb shares edges with 6 Nb, and corners with 3 Ga.", "No other structure of this formula was found to lie lower.", "The starting structure's symmetry leaves electrons in a partly filled degenerate level, so strains that split it were tried too, and led to this state.", "The band gap runs from the top of the valence bands at a point near k = (0.14, 0, 0.71) in the majority spin to the bottom of the conduction bands at the zone-boundary point k = (0, 0.5, 1) in the other. The least direct gap within one spin lies at the zone-boundary point k = (0, 0.5, 1). Here k is in the reciprocal axes of the conventional cell.", "Spin–orbit coupling changes the gap by at most a third, and on average narrows the direct gaps by under a third of the least one, so the bands are taken not to be inverted by it.", "Calculated moments can open a gap as narrow as this crystal's in one that is really a metal, as r²SCAN's do in TaSe₂, though a real gap may also be wider."]}, "run_times": {"relaxation_and_ground_state": ["The learned potential PET-MAD, first guess at the structure, which DFT may not use (13 atoms): 10 s on 4 vCPUs (AMD EPYC).", "r²SCAN+rVV10 single point, 11 runs (13 atoms): from 9 s (3×3×3 k-mesh, spin-polarised) to 43 s (4×4×4 k-mesh, spin-polarised, light settings) on 4 vCPUs (AMD EPYC), summing to 4.4 min.", "r²SCAN+rVV10 single point, 16 runs (spin-polarised): from 13 s (13 atoms, 98 k-points, light settings) to 43 s (26 atoms, 64 k-points, light settings) on 16 vCPUs, summing to 5.5 min.", "r²SCAN+rVV10 relaxation, 4 runs (13 atoms, 5×5×5 k-mesh, spin-polarised): from 17 s (7 steps) to 61 s (8 steps) on 16 vCPUs (AMD EPYC), summing to 2.6 min.", "r²SCAN+rVV10 single point with band energies, 3 runs (13 atoms, spin-polarised): from 14 s (50 k-points, bands at 12 k-points) to 34 s (5×5×5 k-mesh, bands at 63 k-points) on 16 vCPUs (AMD EPYC), summing to 73 s.", "r²SCAN+rVV10+SOC single point with band energies, 2 runs (13 atoms, 50 k-points): 47 s (with a search for the band edges over many further k-points) and 55 s (bands at 12 k-points) on 16 vCPUs (AMD EPYC).", "Together these used 3.3 vCPU-hours."]}}